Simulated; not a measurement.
{"formula": "Co2Al5", "space_group": "P6_3/mmc", "property": "the elastic constants, and the bulk, shear and Young's moduli, in a hybrid", "method": {"name": "small strains in a hybrid, starting from the crystal as relaxed in r²SCANh", "program": "dft", "run_in": "r²SCANh", "as_run": ["The DFT code strained the relaxed crystal in r²SCANh. Its stresses are corrected for a coarse k-mesh by runs of r²SCAN. r²SCAN has next to no gap there, so a second coarse mesh checks that correction. With unscreened exchange a metal's shear constants may be further off."], "in_general": "The crystal is strained slightly along each independent direction, in the hybrid that relaxed it and its own magnetic order. Each cell's atoms are relaxed on a coarse k-mesh, and r²SCAN's change of stress on a fine one corrects for that, except in a magnetic or correlated insulator, or where a strain nearly closes r²SCAN's gap. The moduli are Hill's means at 0 K. The DFT code relaxes the crystal and each strained cell's atoms, and gives the stresses. Our own scripts combine them and fit the constants.", "caveats": ["Those differ slightly, which adds to the error of any difference between the runs, and can by itself fail a check."]}, "caution": "Some of these results are doubtful; see the notes after them.", "values": {"bulk_modulus_in_GPa": 144, "shear_modulus_in_GPa": 100, "Young's_modulus_in_GPa": 243}, "structure": {"cell": {"a": 7.583, "c": 7.501}, "sites": [["Co", "2c", "1/3", "2/3", 0.25], ["Co", "6h", 0.8731, 0.7462, 0.25], ["Al", "2a", 0, 0, 0], ["Al", "6h", 0.5323, 0.0646, 0.25], ["Al", "12k", 0.194, 0.388, 0.0611]], "relaxed_in": "r²SCANh", "starting_structure": "a measured one from the Crystallography Open Database"}, "notes_on_the_results": {"notes": ["The DFT code strained the relaxed crystal in r²SCANh. Its stresses are corrected for a coarse k-mesh by runs of r²SCAN. r²SCAN has next to no gap there, so a second coarse mesh checks that correction. With unscreened exchange a metal's shear constants may be further off.", "Elastic constants in GPa (atoms relaxed under strains of about 2%, x along a and y in the plane of a and b): C₁₁ = 265, C₁₂ = 93.0, C₁₃ = 70.9, C₃₃ = 296, C₄₄ = 110.", "A polycrystal, by Hill's mean: bulk modulus 144 GPa, shear modulus 99.9 GPa, Young's modulus 243 GPa, Poisson's ratio 0.22.", "With 64 k-points on the coarse mesh in place of 27, the bulk and shear moduli are 144 and 98.9 GPa, and single strains' stiffnesses move by up to 3%.", "Held at r²SCANh's lattice and not its own, and with its atoms relaxed, r²SCAN gives a bulk modulus of 145 GPa and a shear modulus of 97.4 GPa."], "on_the_method": {"caveats": ["With 64 k-points on the coarse mesh in place of 27, the bulk and shear moduli are 144 and 98.9 GPa, and single strains' stiffnesses move by up to 3%."]}}, "run_times": {"this_calculation": ["r²SCAN relaxation in a fixed cell for the elastic constants, 5 runs (28 atoms, 8×8×8 k-mesh): from 38 s (4 steps) to 2.4 min (5 steps) on 16 vCPUs (AMD EPYC), summing to 6.7 min.", "r²SCANh relaxation in a fixed cell for the elastic constants, 4 runs (28 atoms, 3×3×3 k-mesh, 5 steps): 2.9 to 13 min each on 16 vCPUs, summing to 31 min.", "r²SCAN single point for the elastic constants, 6 runs (28 atoms): from 15 s (3×3×3 k-mesh) to 20 s (4×4×4 k-mesh) on 4 vCPUs (Intel Xeon), summing to 1.8 min.", "r²SCAN single point for the elastic constants, 2 runs (28 atoms, 4×4×4 k-mesh): 16 to 17 s each on 16 vCPUs (Intel Xeon).", "r²SCAN single point for the elastic constants, 4 runs (28 atoms, 8×8×8 k-mesh): 10 to 75 s each on 16 vCPUs, summing to 2.4 min.", "r²SCANh single point for the elastic constants, 2 runs (28 atoms, 4×4×4 k-mesh): 1.8 to 2.8 min each on 16 vCPUs.", "r²SCANh single point for the elastic constants, 2 runs (28 atoms, 4×4×4 k-mesh): 2.2 to 2.7 min each on 32 vCPUs.", "Together these used 15 vCPU-hours."]}}